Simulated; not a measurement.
{"material": "amorphous Nd₀.₈Hf₀.₂O₁.₁₆N₀.₂₉ on Ge", "family": "amorphous insulators on silicon, germanium and other cubic channels", "design": {"channel": "Ge", "host": "Nd", "guest": "Hf", "share": 0.2, "nitrogen": 0.2}, "what": "one periodic stack of amorphous Nd₀.₈Hf₀.₂O₁.₁₆N₀.₂₉ and Ge(001), with two interfaces", "formula": "Hf10Nd39Ge88N17O69", "method": "A stack is periodic, with two abrupt interfaces on Ge(001), and has no native oxide, interlayer, hydrogen or fixed charge. The insulator has just enough extra anions to take the electrons of the faces' cut bonds. The insulator was melted and quenched between the faces by the learned potential PET-MAD, with every mass set to 25 u, under restraints that keep the channel whole, its back bonds free of anions, the anions apart and the film unpolarised. Then r²SCAN relaxed it for up to about eight steps at one k-point, with the channel's inner planes held, and lined up the two sides by the potentials at their atoms. The insulator's edges are medians over 6 cells of the glass alone, which PET-MAD quenched and r²SCAN relaxed. They are from PBE0 with 1/ε∞ of exact exchange, in one snapshot of PET-MAD's zero-point and 300 K vibrations. The channel's edges are HSE06's at r²SCAN's lattice, with the valence edge raised as spin–orbit coupling raises r²SCAN's. The code is our DFT code, but for the channel's lattice and spin–orbit shift and the glass's ε∞, which are VASP's.", "check_against_measurements": {"summary": "This method failed its check, against internal photoemission from one group on 12 channels and photoemission from seven groups on silicon. Between channels, a change in the insulator's conduction edge over the channel's valence edge was 0.68 eV off (root mean square), where 0.5 was allowed and predicting no change gives 0.70. A change of insulator was 0.69 eV off for electrons, against 0.64, and 0.87 for holes, against 0.92. Without silica, both were about twice as far off as predicting no change. Against internal photoemission, the conduction edges of insulators other than silica lay 0.5 eV too low on silicon, on average, and 0.5 eV too high on germanium. Barriers for holes were 0.7 eV too high on average, and Al₂O₃'s and HfO₂'s on silicon 0.9 to 2.3 eV too high. Nine of the alloy channels weren't compared, SiGe among them. The channel's gap, which the barrier for electrons subtracts, is unchecked, as are the density, the permittivity and the bonds.", "properties": {}}, "known_limit": "Where our DFT code holds a lanthanide's 4f shell in the core, it uses pslibrary's PAW files with an added f projector. That projector was set by agreement with VASP, so a repeat in VASP isn't wholly independent.", "caveats": ["The potential feels no long-range field, and it sets where the ions near the interface end up, and so the interface's dipole. Melting eight pairs again in r²SCAN moved their mean barriers by up to 0.7 eV, and the standard errors leave that out.", "A stack has a gap if r²SCAN gives it over 0.3 eV at its one k-point. The others are averaged in, and the mean is unsound if they are the majority.", "The learned potential treated Nd as La. DFT has Nd with its 4f shell in the core, so the edges leave out any 4f levels.", "By our own rule, a cell is partly crystallised if its cations' strongest Bragg peak is over half a perfect crystal's. Glassy ones have 0.15 to 0.4 of it, and some lie between.", "The hybrid's gaps of these glasses can miss those of real films by about 2 eV either way. Silica's is 9.9 eV against a measured 8.9 (Afanas'ev and Stesmans, 2000)."], "this_stack": {"electron_barrier_ev": 2.012, "hole_barrier_ev": 1.117, "r2scan_gap_at_one_k_point_ev": 0.482}, "mean_of_all_stacks": {"electron_barrier_ev": null, "hole_barrier_ev": null, "percent_with_a_gap": 30.0}, "partly_crystallised": false, "strongest_bragg_peak_of_the_cations": 0.347, "mean_atom_of_the_channel_faces": {"bonds_to_insulator_anions": 1.812, "bonds_to_insulator_cations": 0.0, "bonds_along_the_face": 0.0, "share_with_under_four_bonds": 0.188}, "largest_force_left_ev_angstrom": 2.192, "quench_ps": 13.8, "structure_from_learned_potential": {"lattice_angstrom": [[11.361, 0.0, 0.0], [0.0, 11.361, 0.0], [0.0, 0.0, 34.24]], "sites_fractional": [["Ge", 0.0312, 0.0375, 0.4245], ["Ge", 0.3037, 0.3086, 0.4167], ["Ge", 0.0201, 0.5298, 0.4164], ["Ge", 0.235, 0.7363, 0.424], ["Ge", 0.5243, 0.0418, 0.4149], ["Ge", 0.7459, 0.2476, 0.4126], ["Ge", 0.5026, 0.5068, 0.4054], ["Ge", 0.7004, 0.7118, 0.4136], ["Ge", 0.1315, 0.384, 0.376], ["Ge", 0.377, 0.1415, 0.3731], ["Ge", 0.1253, 0.882, 0.3805], ["Ge", 0.3633, 0.6364, 0.3726], ["Ge", 0.6298, 0.3754, 0.3685], ["Ge", 0.885, 0.1203, 0.3761], ["Ge", 0.6164, 0.8785, 0.3751], ["Ge", 0.8711, 0.6308, 0.3736], ["Ge", 0.0035, 0.2515, 0.3342], ["Ge", 0.2493, 0.0019, 0.3349], ["Ge", 0.0039, 0.758, 0.3343], ["Ge", 0.2512, 0.5027, 0.3313], ["Ge", 0.5031, 0.2522, 0.3297], ["Ge", 0.753, 0.0002, 0.3339], ["Ge", 0.4965, 0.7531, 0.332], ["Ge", 0.755, 0.5026, 0.3307], ["Ge", 0.125, 0.125, 0.2903], ["Ge", 0.375, 0.375, 0.2903], ["Ge", 0.125, 0.625, 0.2903], ["Ge", 0.375, 0.875, 0.2903], ["Ge", 0.625, 0.125, 0.2903], ["Ge", 0.875, 0.375, 0.2903], ["Ge", 0.625, 0.625, 0.2903], ["Ge", 0.875, 0.875, 0.2903], ["Ge", 0.0, 0.0, 0.2488], ["Ge", 0.25, 0.25, 0.2488], ["Ge", 0.0, 0.5, 0.2488], ["Ge", 0.25, 0.75, 0.2488], ["Ge", 0.5, 0.0, 0.2488], ["Ge", 0.75, 0.25, 0.2488], ["Ge", 0.5, 0.5, 0.2488], ["Ge", 0.75, 0.75, 0.2488], ["Ge", 0.125, 0.375, 0.2074], ["Ge", 0.375, 0.125, 0.2074], ["Ge", 0.125, 0.875, 0.2074], ["Ge", 0.375, 0.625, 0.2074], ["Ge", 0.625, 0.375, 0.2074], ["Ge", 0.875, 0.125, 0.2074], ["Ge", 0.625, 0.875, 0.2074], ["Ge", 0.875, 0.625, 0.2074], ["Ge", 0.0, 0.25, 0.1659], ["Ge", 0.25, 0.0, 0.1659], ["Ge", 0.0, 0.75, 0.1659], ["Ge", 0.25, 0.5, 0.1659], ["Ge", 0.5, 0.25, 0.1659], ["Ge", 0.75, 0.0, 0.1659], ["Ge", 0.5, 0.75, 0.1659], ["Ge", 0.75, 0.5, 0.1659], ["Ge", 0.125, 0.125, 0.1244], ["Ge", 0.375, 0.375, 0.1244], ["Ge", 0.125, 0.625, 0.1244], ["Ge", 0.375, 0.875, 0.1244], ["Ge", 0.625, 0.125, 0.1244], ["Ge", 0.875, 0.375, 0.1244], ["Ge", 0.625, 0.625, 0.1244], ["Ge", 0.875, 0.875, 0.1244], ["Ge", 0.9968, 0.0032, 0.0838], ["Ge", 0.2588, 0.241, 0.0836], ["Ge", 0.9989, 0.4982, 0.0807], ["Ge", 0.2536, 0.7468, 0.0815], ["Ge", 0.5068, 0.9951, 0.0795], ["Ge", 0.7508, 0.2503, 0.0794], ["Ge", 0.4988, 0.503, 0.0804], ["Ge", 0.755, 0.7457, 0.08], ["Ge", 0.1234, 0.3555, 0.0448], ["Ge", 0.3878, 0.1285, 0.038], ["Ge", 0.1293, 0.8838, 0.045], ["Ge", 0.3687, 0.6211, 0.0352], ["Ge", 0.6361, 0.3911, 0.0375], ["Ge", 0.8745, 0.1145, 0.0379], ["Ge", 0.6295, 0.8653, 0.0355], ["Ge", 0.8831, 0.6261, 0.035], ["Ge", 0.028, 0.2146, 0.999], ["Ge", 0.2434, 0.0107, 0.0016], ["Ge", 0.0076, 0.7764, 0.9989], ["Ge", 0.2419, 0.467, 0.0003], ["Ge", 0.492, 0.2831, 0.9977], ["Ge", 0.7746, 0.9712, 0.9931], ["Ge", 0.5238, 0.7182, 0.9926], ["Ge", 0.743, 0.5268, 0.9884], ["O", 0.9756, 0.2607, 0.9525], ["O", 0.2121, 0.858, 0.6261], ["O", 0.8238, 0.4586, 0.9496], ["O", 0.2872, 0.9404, 0.9578], ["Nd", 0.1467, 0.9866, 0.5757], ["Hf", 0.5779, 0.6769, 0.9057], ["Hf", 0.3481, 0.8501, 0.8338], ["Nd", 0.0953, 0.6399, 0.5171], ["O", 0.2595, 0.7016, 0.8052], ["N", 0.4069, 0.4158, 0.436], ["N", 0.0819, 0.6248, 0.5869], ["Nd", 0.5758, 0.1981, 0.6766], ["Nd", 0.338, 0.241, 0.5926], ["N", 0.1574, 0.2837, 0.7923], ["O", 0.3618, 0.4293, 0.8472], ["O", 0.2575, 0.2388, 0.4617], ["Nd", 0.7783, 0.514, 0.4817], ["Nd", 0.9218, 0.7805, 0.9047], ["O", 0.7407, 0.185, 0.5668], ["N", 0.09, 0.1146, 0.8446], ["O", 0.136, 0.1104, 0.979], ["O", 0.5139, 0.1652, 0.6124], ["O", 0.8028, 0.4641, 0.715], ["O", 0.631, 0.4943, 0.5248], ["O", 0.3026, 0.5987, 0.9123], ["Nd", 0.3754, 0.8501, 0.509], ["O", 0.8869, 0.8629, 0.9761], ["O", 0.3661, 0.3784, 0.9809], ["N", 0.3077, 0.0652, 0.5362], ["O", 0.1384, 0.4725, 0.9617], ["Hf", 0.1388, 0.0921, 0.7808], ["O", 0.4905, 0.6862, 0.6239], ["O", 0.0407, 0.2228, 0.5491], ["O", 0.7519, 0.5398, 0.6016], ["N", 0.2368, 0.8416, 0.8827], ["O", 0.4801, 0.7143, 0.8565], ["Nd", 0.1863, 0.558, 0.8551], ["N", 0.4999, 0.2512, 0.5199], ["O", 0.6889, 0.4232, 0.8103], ["Nd", 0.0343, 0.4182, 0.5827], ["O", 0.9544, 0.4744, 0.5136], ["O", 0.5762, 0.6609, 0.7021], ["Hf", 0.2715, 0.7644, 0.9326], ["O", 0.4029, 0.3123, 0.6837], ["N", 0.7107, 0.7676, 0.8824], ["O", 0.1245, 0.424, 0.7133], ["O", 0.1778, 0.7873, 0.7195], ["Nd", 0.8149, 0.5319, 0.8496], ["O", 0.9614, 0.9743, 0.8999], ["N", 0.2744, 0.9792, 0.795], ["O", 0.9079, 0.75, 0.5294], ["O", 0.7637, 0.8435, 0.7081], ["Nd", 0.0757, 0.7818, 0.782], ["O", 0.4865, 0.8062, 0.7849], ["O", 0.7077, 0.0511, 0.65], ["O", 0.2008, 0.4427, 0.5187], ["Nd", 0.635, 0.3607, 0.5808], ["O", 0.5915, 0.5133, 0.8848], ["N", 0.6404, 0.1362, 0.4309], ["N", 0.9251, 0.3436, 0.6378], ["O", 0.4493, 0.4336, 0.5905], ["O", 0.994, 0.5779, 0.894], ["Nd", 0.2796, 0.6888, 0.6004], ["O", 0.4348, 0.9212, 0.7035], ["Nd", 0.1111, 0.2553, 0.6699], ["O", 0.7032, 0.8195, 0.6044], ["Nd", 0.8788, 0.127, 0.6184], ["Nd", 0.0643, 0.3047, 0.4926], ["Hf", 0.8102, 0.4675, 0.6549], ["O", 0.0988, 0.7562, 0.9559], ["Hf", 0.3825, 0.148, 0.4933], ["O", 0.3771, 0.1924, 0.899], ["O", 0.9898, 0.4727, 0.8178], ["O", 0.6898, 0.6701, 0.8031], ["Nd", 0.144, 0.0402, 0.9064], ["Nd", 0.5934, 0.6745, 0.569], ["N", 0.8072, 0.3146, 0.4566], ["Nd", 0.4698, 0.5086, 0.6625], ["Nd", 0.5146, 0.5394, 0.8135], ["O", 0.9496, 0.956, 0.4614], ["O", 0.2029, 0.8126, 0.5395], ["O", 0.9545, 0.8008, 0.8369], ["Nd", 0.3087, 0.343, 0.7436], ["O", 0.892, 0.3451, 0.8815], ["O", 0.4611, 0.7713, 0.9452], ["N", 0.4932, 0.9598, 0.847], ["Nd", 0.7657, 0.6601, 0.7368], ["Nd", 0.0945, 0.6161, 0.6872], ["O", 0.7663, 0.7483, 0.4599], ["N", 0.6272, 0.6196, 0.9663], ["Nd", 0.6012, 0.8297, 0.6661], ["Hf", 0.0215, 0.283, 0.8358], ["Nd", 0.8323, 0.0266, 0.7249], ["O", 0.6726, 0.1685, 0.8742], ["O", 0.9609, 0.1062, 0.6806], ["Nd", 0.4204, 0.4057, 0.9127], ["O", 0.4502, 0.2191, 0.7853], ["Hf", 0.6255, 0.8251, 0.8294], ["Hf", 0.8408, 0.8672, 0.4942], ["O", 0.6537, 0.1264, 0.7383], ["O", 0.4492, 0.0096, 0.4607], ["Nd", 0.3732, 0.713, 0.736], ["O", 0.8992, 0.6269, 0.6613], ["O", 0.5118, 0.8657, 0.554], ["N", 0.8924, 0.219, 0.7973], ["N", 0.1092, 0.6435, 0.4375], ["Nd", 0.5305, 0.0538, 0.9058], ["O", 0.7265, 0.9748, 0.5162], ["O", 0.9785, 0.6332, 0.7467], ["O", 0.7175, 0.0447, 0.9519], ["Nd", 0.9616, 0.4062, 0.755], ["Nd", 0.8981, 0.005, 0.8353], ["Nd", 0.2382, 0.9631, 0.6829], ["O", 0.5584, 0.269, 0.9504], ["Nd", 0.6965, 0.1783, 0.4986], ["Nd", 0.7673, 0.2464, 0.928], ["O", 0.1991, 0.1346, 0.7253], ["Nd", 0.6856, 0.2252, 0.8056], ["O", 0.0017, 0.9791, 0.7707], ["O", 0.1298, 0.3694, 0.8829], ["Nd", 0.4863, 0.0143, 0.7682], ["Nd", 0.6246, 0.0077, 0.5814], ["Nd", 0.9037, 0.7459, 0.6026], ["N", 0.6126, 0.5908, 0.4323], ["O", 0.297, 0.614, 0.6711], ["Hf", 0.0113, 0.4245, 0.9233], ["O", 0.716, 0.9534, 0.8016], ["O", 0.1913, 0.3582, 0.6186], ["O", 0.9516, 0.9504, 0.5937], ["O", 0.2138, 0.1086, 0.6309], ["O", 0.4114, 0.5183, 0.7534], ["O", 0.6484, 0.3763, 0.652], ["Nd", 0.4096, 0.4599, 0.5116], ["O", 0.4015, 0.6519, 0.534], ["Nd", 0.3178, 0.2216, 0.837]]}, "structure_after_r2scan": {"lattice_angstrom": [[11.361, 0.0, 0.0], [0.0, 11.361, 0.0], [0.0, 0.0, 34.24]], "sites_fractional": [["Ge", 0.0358, 0.0353, 0.4293], ["Ge", 0.3035, 0.3089, 0.4226], ["Ge", 0.0352, 0.5505, 0.4083], ["Ge", 0.2345, 0.7398, 0.4295], ["Ge", 0.5214, 0.0382, 0.4197], ["Ge", 0.7438, 0.2412, 0.4191], ["Ge", 0.5003, 0.505, 0.4109], ["Ge", 0.6969, 0.7117, 0.4183], ["Ge", 0.1337, 0.3785, 0.3778], ["Ge", 0.3763, 0.1411, 0.3772], ["Ge", 0.1245, 0.8826, 0.3795], ["Ge", 0.3609, 0.6385, 0.3744], ["Ge", 0.6296, 0.3726, 0.3716], ["Ge", 0.8853, 0.1155, 0.3774], ["Ge", 0.6131, 0.8769, 0.3783], ["Ge", 0.8633, 0.6362, 0.3746], ["Ge", 0.0007, 0.2491, 0.3346], ["Ge", 0.2499, 0.003, 0.3352], ["Ge", 0.005, 0.758, 0.3344], ["Ge", 0.2517, 0.5032, 0.3325], ["Ge", 0.502, 0.2508, 0.3317], ["Ge", 0.7507, 0.9991, 0.3352], ["Ge", 0.4961, 0.7514, 0.333], ["Ge", 0.7532, 0.5, 0.3318], ["Ge", 0.125, 0.125, 0.2903], ["Ge", 0.375, 0.375, 0.2903], ["Ge", 0.125, 0.625, 0.2903], ["Ge", 0.375, 0.875, 0.2903], ["Ge", 0.625, 0.125, 0.2903], ["Ge", 0.875, 0.375, 0.2903], ["Ge", 0.625, 0.625, 0.2903], ["Ge", 0.875, 0.875, 0.2903], ["Ge", 0.0, 0.0, 0.2488], ["Ge", 0.25, 0.25, 0.2488], ["Ge", 0.0, 0.5, 0.2488], ["Ge", 0.25, 0.75, 0.2488], ["Ge", 0.5, 0.0, 0.2488], ["Ge", 0.75, 0.25, 0.2488], ["Ge", 0.5, 0.5, 0.2488], ["Ge", 0.75, 0.75, 0.2488], ["Ge", 0.125, 0.375, 0.2074], ["Ge", 0.375, 0.125, 0.2074], ["Ge", 0.125, 0.875, 0.2074], ["Ge", 0.375, 0.625, 0.2074], ["Ge", 0.625, 0.375, 0.2074], ["Ge", 0.875, 0.125, 0.2074], ["Ge", 0.625, 0.875, 0.2074], ["Ge", 0.875, 0.625, 0.2074], ["Ge", 0.0, 0.25, 0.1659], ["Ge", 0.25, 0.0, 0.1659], ["Ge", 0.0, 0.75, 0.1659], ["Ge", 0.25, 0.5, 0.1659], ["Ge", 0.5, 0.25, 0.1659], ["Ge", 0.75, 0.0, 0.1659], ["Ge", 0.5, 0.75, 0.1659], ["Ge", 0.75, 0.5, 0.1659], ["Ge", 0.125, 0.125, 0.1244], ["Ge", 0.375, 0.375, 0.1244], ["Ge", 0.125, 0.625, 0.1244], ["Ge", 0.375, 0.875, 0.1244], ["Ge", 0.625, 0.125, 0.1244], ["Ge", 0.875, 0.375, 0.1244], ["Ge", 0.625, 0.625, 0.1244], ["Ge", 0.875, 0.875, 0.1244], ["Ge", 0.9951, 0.0037, 0.0844], ["Ge", 0.2558, 0.2429, 0.0839], ["Ge", 0.9971, 0.4993, 0.0811], ["Ge", 0.2503, 0.7494, 0.0819], ["Ge", 0.504, 0.9978, 0.0799], ["Ge", 0.7486, 0.251, 0.0804], ["Ge", 0.4953, 0.5049, 0.0814], ["Ge", 0.7532, 0.7484, 0.0802], ["Ge", 0.118, 0.3548, 0.045], ["Ge", 0.3822, 0.1294, 0.0378], ["Ge", 0.1233, 0.8831, 0.0449], ["Ge", 0.3625, 0.6222, 0.0361], ["Ge", 0.6312, 0.3915, 0.0396], ["Ge", 0.8704, 0.1142, 0.0389], ["Ge", 0.6251, 0.8678, 0.0359], ["Ge", 0.8805, 0.6279, 0.0352], ["Ge", 0.0202, 0.214, 0.9994], ["Ge", 0.2336, 0.0139, 0.0025], ["Ge", 0.9989, 0.7819, 0.9979], ["Ge", 0.2346, 0.469, 0.0015], ["Ge", 0.4844, 0.2892, 0.9997], ["Ge", 0.7691, 0.975, 0.9932], ["Ge", 0.5169, 0.7194, 0.9948], ["Ge", 0.7353, 0.527, 0.9919], ["O", 0.9593, 0.2645, 0.9551], ["O", 0.2241, 0.8425, 0.6308], ["O", 0.8114, 0.4549, 0.9533], ["O", 0.2747, 0.9394, 0.9594], ["Nd", 0.1522, 0.9659, 0.5827], ["Hf", 0.5752, 0.6667, 0.9089], ["Hf", 0.3457, 0.8408, 0.8346], ["Nd", 0.0894, 0.6356, 0.523], ["O", 0.2465, 0.6905, 0.811], ["N", 0.406, 0.4164, 0.4427], ["N", 0.0816, 0.6175, 0.5933], ["Nd", 0.5841, 0.1916, 0.6782], ["Nd", 0.3484, 0.2139, 0.5947], ["N", 0.1512, 0.2546, 0.8009], ["O", 0.352, 0.4166, 0.8496], ["O", 0.2497, 0.2444, 0.4677], ["Nd", 0.7686, 0.5072, 0.4844], ["Nd", 0.923, 0.7836, 0.9015], ["O", 0.7342, 0.1798, 0.5729], ["N", 0.1127, 0.1326, 0.8402], ["O", 0.1275, 0.1113, 0.9782], ["O", 0.5091, 0.1267, 0.6205], ["O", 0.8005, 0.4548, 0.7164], ["O", 0.6282, 0.4903, 0.5293], ["O", 0.2931, 0.5958, 0.9137], ["Nd", 0.3762, 0.8472, 0.5149], ["O", 0.8802, 0.8689, 0.9748], ["O", 0.3591, 0.382, 0.9817], ["N", 0.3003, 0.0581, 0.5407], ["O", 0.1257, 0.4793, 0.9648], ["Hf", 0.1472, 0.0725, 0.7776], ["O", 0.4885, 0.6767, 0.6263], ["O", 0.0217, 0.2337, 0.5518], ["O", 0.7437, 0.534, 0.6054], ["N", 0.237, 0.8496, 0.885], ["O", 0.4792, 0.7066, 0.8599], ["Nd", 0.1826, 0.5482, 0.8584], ["N", 0.4889, 0.2426, 0.5266], ["O", 0.6736, 0.4163, 0.8151], ["Nd", 0.0566, 0.4091, 0.5875], ["O", 0.952, 0.4844, 0.5112], ["O", 0.5705, 0.6436, 0.705], ["Hf", 0.2663, 0.7635, 0.9333], ["O", 0.4169, 0.3092, 0.6902], ["N", 0.7153, 0.7419, 0.8834], ["O", 0.1285, 0.4038, 0.7194], ["O", 0.1806, 0.7691, 0.7207], ["Nd", 0.8046, 0.5362, 0.8489], ["O", 0.9682, 0.9818, 0.8936], ["N", 0.2768, 0.9636, 0.7948], ["O", 0.9124, 0.7562, 0.5352], ["O", 0.7553, 0.8302, 0.7103], ["Nd", 0.0755, 0.7652, 0.7809], ["O", 0.4843, 0.7899, 0.7881], ["O", 0.7268, 0.0498, 0.6561], ["O", 0.1948, 0.4447, 0.5257], ["Nd", 0.6377, 0.3592, 0.5831], ["O", 0.5791, 0.5017, 0.8905], ["N", 0.6358, 0.1333, 0.4368], ["N", 0.9387, 0.3425, 0.6415], ["O", 0.4496, 0.4181, 0.5948], ["O", 0.9823, 0.5815, 0.8952], ["Nd", 0.2831, 0.6767, 0.6018], ["O", 0.4369, 0.9019, 0.707], ["Nd", 0.1191, 0.2425, 0.6721], ["O", 0.7054, 0.811, 0.6097], ["Nd", 0.8859, 0.1318, 0.6199], ["Nd", 0.0534, 0.3126, 0.4958], ["Hf", 0.8161, 0.4619, 0.6555], ["O", 0.0882, 0.7602, 0.9548], ["Hf", 0.3728, 0.1415, 0.4975], ["O", 0.37, 0.1851, 0.9017], ["O", 0.9844, 0.4587, 0.8186], ["O", 0.6906, 0.6592, 0.8033], ["Nd", 0.1523, 0.0356, 0.9062], ["Nd", 0.5935, 0.6707, 0.5717], ["N", 0.8021, 0.3082, 0.4637], ["Nd", 0.4731, 0.4943, 0.6607], ["Nd", 0.5074, 0.5335, 0.8174], ["O", 0.9526, 0.9454, 0.463], ["O", 0.209, 0.8, 0.5464], ["O", 0.9528, 0.7923, 0.8357], ["Nd", 0.3202, 0.3319, 0.7446], ["O", 0.8777, 0.35, 0.8844], ["O", 0.454, 0.7683, 0.9473], ["N", 0.4913, 0.951, 0.8486], ["Nd", 0.7613, 0.6484, 0.7368], ["Nd", 0.099, 0.5993, 0.6884], ["O", 0.7675, 0.7427, 0.4646], ["N", 0.621, 0.6207, 0.9703], ["Nd", 0.5955, 0.8106, 0.6683], ["Hf", 0.9974, 0.2901, 0.8403], ["Nd", 0.8228, 0.0172, 0.7186], ["O", 0.6544, 0.1778, 0.8757], ["O", 0.9664, 0.1067, 0.6834], ["Nd", 0.4128, 0.396, 0.9138], ["O", 0.4494, 0.2045, 0.786], ["Hf", 0.6246, 0.8116, 0.8311], ["Hf", 0.8431, 0.865, 0.4977], ["O", 0.6496, 0.1129, 0.7403], ["O", 0.4456, 0.0035, 0.466], ["Nd", 0.3758, 0.6942, 0.7356], ["O", 0.9022, 0.6211, 0.6645], ["O", 0.5234, 0.8609, 0.5557], ["N", 0.8802, 0.2091, 0.8043], ["N", 0.1138, 0.635, 0.4429], ["Nd", 0.5273, 0.0534, 0.9051], ["O", 0.7351, 0.9783, 0.5206], ["O", 0.9769, 0.6142, 0.7489], ["O", 0.71, 0.0512, 0.9529], ["Nd", 0.956, 0.4022, 0.7538], ["Nd", 0.9005, 0.9972, 0.8287], ["Nd", 0.247, 0.9477, 0.6849], ["O", 0.5523, 0.2745, 0.953], ["Nd", 0.6857, 0.1736, 0.5045], ["Nd", 0.7522, 0.2537, 0.9288], ["O", 0.2127, 0.1284, 0.7265], ["Nd", 0.6741, 0.2201, 0.8074], ["O", 0.0068, 0.9651, 0.7699], ["O", 0.1129, 0.369, 0.8875], ["Nd", 0.4893, 0.9975, 0.7685], ["Nd", 0.637, 0.9963, 0.5864], ["Nd", 0.9055, 0.7446, 0.6064], ["N", 0.6113, 0.5899, 0.4371], ["O", 0.3012, 0.5926, 0.676], ["Hf", 0.9968, 0.431, 0.9263], ["O", 0.7136, 0.9459, 0.8072], ["O", 0.2061, 0.339, 0.6217], ["O", 0.9564, 0.9474, 0.6011], ["O", 0.2173, 0.091, 0.635], ["O", 0.402, 0.5077, 0.7618], ["O", 0.6557, 0.3631, 0.653], ["Nd", 0.4034, 0.4521, 0.5181], ["O", 0.4036, 0.6452, 0.5401], ["Nd", 0.3271, 0.2102, 0.838]]}, "definitions": "The barrier for holes is the channel's valence edge less the insulator's, and that for electrons is the insulator's conduction edge less the channel's. By our own rule, the glass's valence edge passes over one filled level for every 20 anions, which in oxides usually puts it 0.2 to 0.7 eV under the highest, and with nitrogen can put it further. Its conduction edge passes over up to as many empty levels that are spread over fewer than ten atoms.", "notes_on_the_results": {"why_null": "Most of this design's stacks have no gap, so charge can cross their interfaces and pin the line-up. The mean barriers are left null, as are those of each stack with no gap."}, "run_times": ["r²SCAN and HSE06 on the channel's crystal in our DFT code (8 atoms): 44 s on 16 vCPUs (Intel Xeon).", "melt, quench and vibrations of the glass with PET-MAD, 6 runs (98 atoms): 1,474 to 2,121 s each on 4 vCPUs (AMD EPYC).", "r²SCAN relaxation of the glass in our DFT code, 6 runs (98 atoms): 288 to 1,120 s each on 16 vCPUs (AMD EPYC, Intel Xeon).", "levels of the glass in our DFT code, once with HSE06 and twice with dielectric-dependent PBE0, 6 runs (98 atoms): 275 to 828 s each on 16 vCPUs (AMD EPYC, Intel Xeon).", "melt and quench of the insulator on the channel with PET-MAD, 10 runs (223 atoms): 652 to 1,247 s each on 16 vCPUs (AMD EPYC, Intel Xeon).", "r²SCAN relaxation of the stack in our DFT code, 10 runs (223 atoms): 467 to 997 s each on 16 vCPUs (AMD EPYC, Intel Xeon)."]}